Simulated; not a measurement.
{"formula": "TiIrZn2", "space_group": "P2_1/m", "property": "orbital make-up of the electronic states", "method": {"name": "r²SCAN, with Löwdin's projections of the states", "program": "our DFT code", "known_error": "In our tests on 61 crystals, our DFT code and VASP agreed within 0.05 eV on a centre and 1 point on a share nine times in ten, but another choice of orbitals often changes a share by 10 to 60% of itself, and typically moves a centre by 0.1 eV, or by 0.3 for an early metal's d and 0.7 for a metal's p."}, "notes": ["Our DFT code projects the states on free atoms' orbitals, made orthogonal by Löwdin's method, and our own script averages over energy, so counts and shares are approximate.", "A shell's centre is the mean energy of the middle 80% of its filled states, over all its element's atoms, and its marks are the means around their 10% and 90% points. Its count includes its share of the bonds, so a formally empty shell has one too.", "In our tests against measurement (in arXiv:1505.05245 and arXiv:2007.11150), r²SCAN put the d states of Zn and Cd 1.6 to 3.2 eV too high.", "Energies are from the Fermi level, and states are counted down to −12 eV, or −17 for Ti 3d and Zn 3d. A shell may have gaps between its marks, so its centre is a mean and needn't be a level. Weight in a distant band can pull a mark far out, and the centre too.", "Densities of states are of both spins, and are converged to about 5%, except beside narrow peaks and in dips. Those at the Fermi level are averaged over about 0.1 eV, so beside a steep edge they take in its tail.", "The rest of the states lies in shells that aren't named, such as most elements' outer s, or in no orbital, as between the atoms. Most metals' empty p shells aren't projected on, so their neighbours' counts and shares take in part of that weight.", "These states are calculated without spin–orbit coupling, which would split Ir 5d."], "values": {"filled_shells": {"Ti 3d": {"electrons_per_atom": 3.1, "centre_eV": -2.42, "lower_mark_eV": -5.5, "upper_mark_eV": -0.4}, "Ir 5d": {"electrons_per_atom": 8.2, "centre_eV": -3.33, "lower_mark_eV": -5.4, "upper_mark_eV": -1.7}, "Zn 3d": {"electrons_per_atom": 10.0, "centre_eV": -7.68, "lower_mark_eV": -8.2, "upper_mark_eV": -7.0}}, "states_at_the_fermi_level_per_eV_per_atom": 0.37, "mean_states_per_eV_per_atom_in_ranges_from_the_fermi_level": {"−1.5 to 0 eV": 0.46, "−0.3 to 0 eV": 0.4, "0 to 0.3 eV": 0.33, "0 to 1.5 eV": 0.69}, "shares_at_the_fermi_level_percent": {"Ti 3d": 51, "Ir 5d": 23, "Zn 3d": 2, "the rest": 24}, "states_at_the_fermi_level_per_eV_per_atom_of_its_element": {"Ti 3d": 0.75, "Ir 5d": 0.35, "Zn 3d": 0.014}}, "structure": {"cell": {"a": 5.335, "b": 4.253, "c": 5.425, "beta": 111.27}, "sites": [["Ti", "2e", 0.1296, 0.25, 0.3646], ["Ir", "2e", 0.6479, 0.25, 0.3754], ["Zn", "2e", 0.1984, 0.25, 0.8806], ["Zn", "2e", 0.6788, 0.25, 0.8644]], "relaxed_in": "r²SCAN", "starting_structure": "a calculated one from the Alexandria database"}, "ground_state": {"method": "r²SCAN", "program": "our DFT code", "energy_above_hull_meV_per_atom": 40, "magnetic_order": "none"}, "notes_on_the_results": {"notes": ["Within 1.5 eV of the Fermi level the density of states, per eV and atom and averaged over about 0.1 eV, is highest (1.32) at the upper end of that range. Within 1.5 eV of the Fermi level it is lowest (0.33) at +0.20 eV.", "The remaining notes are on the crystal's structure and ground state.", "Another structure of this formula, one from Alexandria in space group Pmmn, lies 35 meV per atom below the crystal."]}, "run_times": {"this_property": ["Our DFT code, r²SCAN single point with density of states (8 atoms, 392 k-points, 2,704-point k-mesh for the density of states): 69 s on 16 vCPUs (Intel Xeon)."]}}